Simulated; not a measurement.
{"formula": "YScIn2", "space_group": "Pmmm", "property": "plasma frequency and Fermi velocity", "method": {"name": "r²SCAN", "program": "The DFT code and BoltzTraP2 26.3.1", "known_error": "In our tests on 28 metals, its plasma frequencies missed the measured ones by 13% in the median and were mostly too high, most of all in the magnets Fe and FeSn, at 1.7 and 2.6 times the measured."}, "notes": ["BoltzTraP2 interpolated the bands from 3200 irreducible k-points. The sums over the Fermi surface are at 300 K, without spin–orbit coupling. The plasma frequency is Drude's, unscreened. All electrons are taken to have one mean free path λ, which isn't calculated. Correlations that make electrons heavier are left out.", "These are the figures of the magnetic order that is given, and can change much with that order.", "The remaining notes are on the crystal's structure and ground state.", "r²SCAN can give a metal moments that are too large, or that the real one lacks, and can choose the wrong order."], "caution": "The crystal's structure or ground state is in some doubt; see the notes after the results.", "structure": {"cell": {"a": 3.314, "b": 4.334, "c": 6.776}, "sites": [["Y", "1a", 0, 0, 0], ["Sc", "1c", 0, 0, 0.5], ["In", "2t", 0.5, 0.5, 0.2692]], "relaxed_in": "r²SCAN", "starting_structure": "a calculated one from the Alexandria database"}, "values": {"plasma_frequency_eV": 3.55, "rms_fermi_velocity_1e5_m_per_s": 4.57, "resistivity_times_mean_free_path_1e-16_ohm_m2": 20.3, "lowest_plasma_frequency_eV": 3.11, "highest_plasma_frequency_eV": 4.07, "resistivity_times_mean_free_path_along_best_axis_1e-16_ohm_m2": 16.7, "resistivity_times_mean_free_path_along_worst_axis_1e-16_ohm_m2": 23.0}, "ground_state": {"method": "r²SCAN", "program": "dft", "energy_above_hull_meV_per_atom": 15, "magnetic_order": "antiferromagnetic"}, "notes_on_the_results": {"notes": ["The plasma frequency is 4.07 eV along a, 3.39 along c and 3.11 along b, with a root mean square of 3.55. On their own k-mesh, these sums have 0.56 states per eV and atom at the Fermi level.", "The resistivity times λ is 16.7 × 10⁻¹⁶ Ω m² along a, 22.4 along b and 23.0 along c, with a harmonic mean of 20.3.", "The remaining notes are on the crystal's structure and ground state.", "Learned potentials relaxed some other structures of this formula and put them higher, and DFT didn't calculate them, so one may still be lower."]}, "run_times": {"this_property": ["r²SCAN single point with band energies, 11 runs (8 atoms, 1,152 k-points, spin-polarised): from 19 s (bands at 192 k-points) to 54 s (bands at 1,066 k-points) on 16 vCPUs (AMD EPYC), summing to 7.0 min.", "BoltzTraP2, band interpolation and Boltzmann transport, 4 runs (8 atoms, 12 bands): from 8 s (75 irreducible k-points) to 18 s (1,218 irreducible k-points) on 4 vCPUs (AMD EPYC), summing to 45 s.", "BoltzTraP2, band interpolation and Boltzmann transport (8 atoms, 12 bands, 3,200 irreducible k-points): 36 s on 32 vCPUs (AMD EPYC).", "Together these used 2.2 vCPU-hours."]}}